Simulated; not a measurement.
{"formula": "KCaFeBr5", "space_group": "C2/c", "property": "magnetic ordering temperature, exchange couplings and magnons", "method": {"name": "r²SCAN+U+rVV10 (U = 2.5 eV on Fe) fit to collinear orders' energies, with a classical Monte Carlo", "program": "The DFT code and UppASD 6.0.2", "known_error": "On oxides and fluorides with a U it was mostly too low, and came within a quarter of the measured ordering temperature for 7 of 9 in our first test but only 1 of 11 in a second, where it gave 0.1 to 2 times the measured one, and it was far too high for a ferromagnetic iodide."}, "notes": ["The couplings are from the energies of collinear orders, with the relaxed crystal held. 15 runs were made, in cells of up to 32 atoms. The k-meshes have 8 to 27 points.", "The magnons are from linear spin-wave theory without anisotropy.", "The Curie–Weiss temperature is much rougher than an ordering temperature, and can have the wrong sign where couplings compete.", "A coupling's neighbours are the number of such pairs that an atom of its first site has, on average.", "With the same couplings, quantum spins S would have mean-field and Curie–Weiss temperatures (S + 1)/S times as large as these classical ones.", "With a U the couplings and magnons may still be too strong. Classical spins order too low, which can hide that in the temperature.", "The remaining notes are on the crystal's structure and ground state.", "In our tests on five chlorides and bromides, the gap in r²SCAN with a U was up to 1.5 eV too narrow.", "r²SCAN+U+rVV10 can choose the wrong magnetic order, or give one to a crystal that really has none."], "values": {"neel_temperature_K": 1.4, "mean_field_temperature_K": 2.2, "curie_weiss_temperature_K": -2.4, "model_keeps_the_order": true, "magnon_bandwidth_meV": 0.33, "fastest_magnon_speed_km_per_s": 0.22, "slowest_magnon_speed_km_per_s": 0.05, "mean_spins_with_what_they_induce_μB": {"Fe": 4.0}, "chief_couplings": [{"pair": "Fe–Fe", "distance_Å": 6.76, "neighbours": 2, "spins": "parallel", "J_meV": 0.01}, {"pair": "Fe–Fe", "distance_Å": 7.7, "neighbours": 4, "spins": "opposed", "J_meV": -0.13}, {"pair": "Fe–Fe", "distance_Å": 8.21, "neighbours": 2, "spins": "opposed", "J_meV": -0.04}, {"pair": "Fe–Fe", "distance_Å": 9.35, "neighbours": 2, "spins": "parallel", "J_meV": -0.03}]}, "structure": {"cell": {"a": 9.21, "b": 12.345, "c": 10.113, "beta": 112.35}, "sites": [["K", "4e", 0, 0.3521, 0.25], ["Ca", "4a", 0, 0, 0], ["Fe", "4e", 0, 0.6816, 0.25], ["Br", "4e", 0, 0.0931, 0.25], ["Br", "8f", 0.1282, 0.2093, 0.6223], ["Br", "8f", 0.1758, 0.4333, 0.9473]], "relaxed_in": "r²SCAN+U+rVV10 (U = 2.5 eV on Fe)", "starting_structure": "a calculated one from the Alexandria database"}, "ground_state": {"method": "r²SCAN+U+rVV10", "program": "dft", "energy_above_hull_meV_per_atom": 56, "magnetic_order": "antiferromagnetic"}, "notes_on_the_results": {"notes": ["They are fitted to E = −Σ J e·e over pairs of unit vectors, so a positive J favours parallel spins. There are 6 couplings, out to 9.3 Å, which take in those of longer bonds. Of the couplings, 2 are too small to tell from none, and taken as none. The fit misses the energies by 0.01 meV per spin, where those energies span 0.61 meV per spin.", "All of one atom's couplings add up to: Fe +0.57 meV. In such a sum each counts as positive where it favours this order. In the model, parallel spins lie 0.60 meV per spin above this order, with the structure held.", "In the model this order is stable against every small turn, so no spiral, canting or other order lies lower."]}, "run_times": {"this_property": ["r²SCAN+U+rVV10 single point, 15 runs (spin-polarised): from 14 s (16 atoms, 3×3×3 k-mesh) to 48 s (32 atoms, 8 k-points) on 16 vCPUs (Intel Xeon), summing to 6.2 min.", "UppASD, classical Heisenberg Monte Carlo temperature scan with the model's ground state and spin waves (4 spins and 20 couplings per cell, supercells of some thousands of spins): 22 s on 16 vCPUs (AMD EPYC).", "Together these used 1.8 vCPU-hours."]}}